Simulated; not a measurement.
{"formula": "RbYbCl3", "space_group": "P6_3/mmc", "property": "relaxed structure and formation energy", "method": {"name": "r²SCAN+rVV10", "program": "our DFT code", "known_error": "On compounds with a large volume per atom in our tests, it missed measured formation enthalpies by 0.06 eV per atom and volumes by 1.7% on average. Its competing phases and elements may have used any of our builds. Put on one zero, their energies agreed within 0.13 meV per atom in nine of ten, but about one magnetic run in fifty ended in another state."}, "notes": ["A learned potential took the relaxation's first steps, and DFT finished it. No distortion of lower symmetry was looked for, except any that an order of spins or orbitals brings, so the crystal may be unstable against one.", "The hull is built from a list of measured and predicted phases of these elements, in the same method. Most of those were relaxed by a learned potential and then loosely by DFT, which in a few left the potential's cell as it was.", "The formation energy is relative to bcc Rb, fcc Yb and Cl₂ molecules.", "r²SCAN binds trivalent Yb too weakly, by about 0.6 eV for each Yb atom beyond its usual error, and divalent YbCl₂ by 0.4, in our tests against measurement.", "With spin–orbit coupling a gap in r²SCAN+rVV10 is usually too narrow, so it needn't be nearer the real one than the gap without."], "caution": "Some of these results are doubtful; see the notes after them.", "structure": {"cell": {"a": 7.194, "c": 6.695}, "sites": [["Rb", "2c", "1/3", "2/3", 0.25], ["Yb", "2a", 0, 0, 0], ["Cl", "6h", 0.8301, 0.6602, 0.25]], "relaxed_in": "r²SCAN+rVV10", "before_relaxation": {"source": "a calculated one from the Alexandria database", "space_group": "P6_3/mmc", "cell": {"a": 7.392, "c": 6.864}, "sites": [["Rb", "2c", "1/3", "2/3", 0.25], ["Yb", "2a", 0, 0, 0], ["Cl", "6h", 0.8363, 0.6726, 0.25]]}}, "values": {"formation_energy_eV_per_atom": -2.497, "energy_above_hull_meV_per_atom": 72, "cohesive_energy_eV_per_atom": 3.9, "band_gap_eV": 0.45, "gap_is_direct": false, "least_direct_gap_eV": 0.46, "density_g_per_cm3": 4.04, "volume_Å3_per_atom": 30.01, "magnetic_order": "none", "formation_energy_with_spin_orbit_eV_per_atom": -2.475, "band_gap_with_spin_orbit_eV": 0.0, "states_at_fermi_level_with_spin_orbit_per_eV_per_atom": null, "dimensions_of_bonding": 3, "is_polar": false, "nearest_neighbours_Å": {"Yb–Cl": 2.7, "Rb–Cl": 3.6}, "neighbours": {"Rb": "12 Cl (6 at 3.60 and 6 at 3.92 Å) [RbCl₁₂ anticuboctahedron]", "Yb": "6 Cl at 2.70 Å and 2 Yb at 3.35 Å [YbCl₆ octahedron, angles 86 to 94°]", "Cl": "2 Yb at 2.70 Å (77° apart) and 4 Rb (2 at 3.60 and 2 at 3.92 Å)"}, "lowest_mixture_of_other_formulas": [{"formula": "RbYb2Cl5", "space_group": "P2_1/c", "share_of_atoms": 0.686, "formation_energy_eV_per_atom": -2.623, "structure_is_by_analogy": true}, {"formula": "Rb4YbCl6", "space_group": "R-3c", "share_of_atoms": 0.314, "formation_energy_eV_per_atom": -2.421, "structure_is_by_analogy": true}], "energy_above_that_mixture_meV_per_atom": 63}, "notes_on_the_results": {"notes": ["The values with spin–orbit coupling rest on a further run, with no atom moved. All the others leave it out. In our tests on six compounds, our DFT code and VASP differed by 0.01 eV per atom on average in the coupling's effect on the formation energy. The states vary steeply with energy near the Fermi level, so their average can be far from the density at that level itself.", "With a gap as narrow as this crystal's, r²SCAN+rVV10 can put the wrong valley lowest, as it does in Ge.", "Through its 6 Cl, Yb shares faces with 2 Yb. That count leaves out Rb.", "The crystal lies 72 meV per atom above another structure of this formula, one built by analogy with a form of RbSrCl₃, in space group Pnma. That structure has a formation energy of −2.569 eV per atom and 29.4 Å³ per atom, and is listed with 20 atoms in its primitive cell. On its own mesh of k-points, that structure's gap is 0.9 eV in r²SCAN+rVV10 (a full calculation, which looks between those k-points, may find it up to 1 eV narrower, or closed).", "No moments survive from a start with parallel spins.", "The band gap is indirect, from K to Γ. The least direct gap lies at Γ. r²SCAN puts ytterbium's filled 4f states too high, so the real gap may be much wider than r²SCAN's.", "With spin–orbit coupling any gap is at most 0.02 eV."]}, "run_times": {"relaxation_and_ground_state": ["The learned potential PET-MAD, first guess at the structure, which DFT may not use (10 atoms): 12 s on 4 vCPUs (AMD EPYC).", "Our DFT code, r²SCAN+rVV10 single point, 4 runs (10 atoms): from 10 s (4×4×4 k-mesh) to 18 s (162 k-points) on 4 vCPUs (Intel Xeon), summing to 62 s.", "Our DFT code, r²SCAN+rVV10 relaxation (10 atoms, 4×4×4 k-mesh, 6 steps): 23 s on 4 vCPUs (Intel Xeon).", "Our DFT code, r²SCAN+rVV10 single point with band energies (10 atoms, 5×5×5 k-mesh, bands at 59 k-points): 8 s on 16 vCPUs (Intel Xeon).", "Our DFT code, r²SCAN+rVV10 single point with band energies (10 atoms, 5×5×5 k-mesh, bands at 18 k-points): 18 s on 4 vCPUs (Intel Xeon).", "Our DFT code, r²SCAN+rVV10+SOC single point with band energies (10 atoms, 4×4×4 k-mesh, bands at 10 k-points): 15 s on 16 vCPUs (Intel Xeon).", "Our DFT code, r²SCAN+rVV10+SOC single point with density of states (10 atoms, 80 k-points, 640-point k-mesh for the density of states): 90 s on 16 vCPUs (Intel Xeon).", "Together these used 38 vCPU-minutes."]}}